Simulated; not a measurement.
{"formula": "C10H7N5O2", "space_group": "Cc", "property": "orbital make-up of the electronic states", "method": {"name": "r²SCAN+rVV10, with Löwdin's projections of the states", "program": "our DFT code", "known_error": "In our tests on 61 crystals, our DFT code and VASP agreed within 0.05 eV on a centre and 1 point on a share nine times in ten, but another choice of orbitals often changes a share by 10 to 60% of itself, and typically moves a centre by 0.1 eV, or by 0.3 for an early metal's d and 0.7 for a metal's p."}, "notes": ["Our DFT code projects the states on free atoms' orbitals, made orthogonal by Löwdin's method, and our own script averages over energy, so counts and shares are approximate.", "A shell's centre is the mean energy of the middle 80% of its filled states, over all its element's atoms, and its marks are the means around their 10% and 90% points. Its count includes its share of the bonds, so a formally empty shell has one too.", "Energies are from the valence-band top, and states are counted down to −12 eV. A shell may have gaps between its marks, so its centre is a mean and needn't be a level. Weight in a distant band can pull a mark far out, and the centre too.", "The shares of the highest filled and the lowest empty state are means over any states that are degenerate with them. Those within 0.3 eV can differ, since a flatter band nearby can outweigh that state.", "The rest of the states lies in shells that aren't named, such as most elements' outer s, or in no orbital, as between the atoms."], "caution": "Some of these results are doubtful; see the notes after them.", "values": {"filled_shells": {"C 2p": {"electrons_per_atom": 2.6, "centre_eV": -5.4, "lower_mark_eV": -9.8, "upper_mark_eV": -1.7}, "H 1s": {"electrons_per_atom": 0.6, "centre_eV": -6.89, "lower_mark_eV": -10.3, "upper_mark_eV": -4.1}, "O 2p": {"electrons_per_atom": 4.4, "centre_eV": -4.22, "lower_mark_eV": -9.0, "upper_mark_eV": -2.0}, "N 2p": {"electrons_per_atom": 3.1, "centre_eV": -5.5, "lower_mark_eV": -9.4, "upper_mark_eV": -1.5}}, "shares_within_0.3_eV_of_the_valence_band_top_percent": {"N 2p": 60, "C 2p": 37, "O 2p": 1, "the rest": 2}, "shares_within_0.3_eV_of_the_conduction_band_bottom_percent": {"O 2p": 39, "C 2p": 31, "N 2p": 27, "the rest": 3}, "shares_of_the_highest_filled_state_percent": {"N 2p": 59, "C 2p": 38, "the rest": 2}, "shares_of_the_lowest_empty_state_percent": {"O 2p": 38, "C 2p": 33, "N 2p": 27, "the rest": 3}}, "structure": {"cell": {"a": 3.623, "b": 26.749, "c": 10.02, "beta": 93.35}, "sites": [["C", "4a", 0, 0.0415, 0], ["C", "4a", 0.0489, 0.1286, 0.054], ["C", "4a", 0.0668, 0.2139, 0.6546], ["C", "4a", 0.1233, 0.0788, 0.087], ["C", "4a", 0.2385, 0.3959, 0.3457], ["C", "4a", 0.2608, 0.1676, 0.2748], ["C", "4a", 0.3083, 0.4454, 0.3812], ["C", "4a", 0.359, 0.3587, 0.4332], ["C", "4a", 0.4199, 0.2136, 0.3061], ["C", "4a", 0.4243, 0.2383, 0.1823], ["H", "4a", 0.0576, 0.0028, 0.0231], ["H", "4a", 0.0887, 0.3868, 0.2523], ["H", "4a", -0.0067, 0.1038, 0.3268], ["H", "4a", 0.202, 0.1369, 0.4547], ["H", "4a", 0.2896, 0.0688, 0.1761], ["H", "4a", 0.3049, 0.3198, 0.4101], ["H", "4a", 0.5162, 0.2273, 0.4031], ["O", "4a", 0.236, 0.4716, 0.8249], ["O", "4a", 0.4889, 0.0271, 0.6899], ["N", "4a", 0.1851, 0.175, 0.6303], ["N", "4a", 0.1704, 0.4848, 0.2925], ["N", "4a", 0.185, 0.1675, 0.138], ["N", "4a", 0.1936, 0.1284, 0.3558], ["N", "4a", 0.2803, 0.2113, 0.0799]], "relaxed_in": "r²SCAN+rVV10", "starting_structure": "a measured one from the Crystallography Open Database"}, "ground_state": {"method": "r²SCAN+rVV10", "program": "our DFT code", "energy_above_hull_meV_per_atom": 393, "magnetic_order": "none"}, "notes_on_the_results": {"notes": ["What a shell has below the lowest energy that is counted, as in the 2s bands of N, O and F, is left out, so its count can be short. That limit may run through a band here, so the marks and centres of H 1s may depend on it.", "The remaining notes are on the crystal's structure and ground state.", "Its volume ends 7% smaller than in the measured structure from which it began. The calculation leaves out thermal and zero-point expansion.", "In our tests on crystals of molecules, so narrow a gap in r²SCAN+rVV10 was typically 25 to 40% narrower than HSE06's, which may itself be too narrow."]}, "run_times": {"this_property": ["Our DFT code, r²SCAN+rVV10 single point with density of states (48 atoms, 147 k-points, 1,536-point k-mesh for the density of states): 6.9 min on 16 vCPUs (AMD EPYC)."]}}